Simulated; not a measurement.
{"formula": "TlSn2Cl6", "space_group": "C2/m", "property": "optical response and colour of a metal", "method": {"name": "r²SCAN+rVV10", "program": "dft", "known_error": "In our tests on 21 metals, its reflectance near 633 nm missed the measured one by 4 percentage points in the median, but by 19 to 28 in copper, TiN and AuAl₂, and in an earlier test by 38 in VN."}, "notes": ["The spectrum is that of independent particles, without local fields or spin–orbit coupling. The free electrons' damping isn't calculated, but taken as 0.1 eV. The transitions between bands are smeared by 0.1 eV, and their lifetimes, which would smooth peaks and dips, are left out.", "A reflectance is a flat surface's at normal incidence, and the colour is that of its mirror reflection in daylight. They and ε are means over polarisations. The film is free-standing and has that mean ε, and the sunlight is AM1.5G. The sphere is far smaller than the wavelength, and a value for a range is a mean over photon energy. The dip is the lowest clear local minimum from 390 to 750 nm, and its place is only rough.", "The lowest plasmon is taken as the first energy at which ε₁ rises through zero with an ε₂ under 2, or under 5 if that zero is sharp. The strongest peak of energy loss can lie far higher."], "caution": "Some of these results are doubtful; see the notes after them.", "values": {"unscreened_plasma_energy_of_free_electrons_eV": 2.76, "least_unscreened_plasma_energy_over_polarisations_eV": 0.1, "polarisation_of_plasmon_and_onset": "in the direction in which the crystal conducts best", "lowest_plasmon_eV": 2.4, "interband_onset_eV": 3.98, "width_of_clear_window_above_plasmon_eV": 1.58, "reflectance_percent": {"450 nm": 10, "550 nm": 31, "633 nm": 36, "650 nm": 36}, "permittivity_at_633_nm": {"ε1": 2.1, "ε2": 0.16}, "dip_in_reflectance": {"wavelength_nm": 460, "reflectance_percent": 9}, "interband_ε2": {"0.5 eV": 0.0, "0.75 eV": 0.0, "1 eV": 0.0, "1.25 eV": 0.05, "1.5 eV": 0.22, "2 eV": 0.04, "3 eV": 0.44, "5 eV": 2.1}, "colour_CIELAB": {"L*": 60, "a*": 5, "b*": 39, "C*": 39}, "sunlight_absorbed_by_an_opaque_piece_percent": 69, "daylight_through_a_10_nm_film_percent": 97, "width_of_hyperbolic_range_eV": 2.03, "absorption_of_a_small_sphere_in_water_um2_per_um3": {"400 to 700 nm": 12, "700 to 1350 nm": 11}, "mean_interband_ε2_from_800_to_2500_nm": 0.05}, "structure": {"cell": {"a": 12.559, "b": 5.226, "c": 9.827, "beta": 120.52}, "sites": [["Tl", "2a", 0, 0, 0], ["Sn", "4i", 0.1972, 0, 0.6675], ["Cl", "4i", 0.007, 0, 0.6826], ["Cl", "4i", 0.2916, 0, 0.3657], ["Cl", "4i", 0.3345, 0, 0.9587]], "relaxed_in": "r²SCAN+rVV10", "starting_structure": "a calculated one from the Alexandria database"}, "ground_state": {"method": "r²SCAN+rVV10", "program": "dft", "energy_above_hull_meV_per_atom": 127, "magnetic_order": "none"}, "notes_on_the_results": {"notes": ["The free electrons' plasma energy is 2.76 eV (4.8 along b, 0.2 along c and 0.1 perpendicular to the bc plane). The plasmon is given for light polarised in the direction in which the crystal conducts best. With the transitions between bands, the lowest plasmon lies at 2.40 eV, where that polarisation's ε₁ rises through zero and ε₂, with the free electrons' part, is 0.30.", "Up to 8 eV, the mean ε₂ of the transitions between bands has local peaks of 0.28 at 1.6 eV and 5.8 at 6.8 eV. For light polarised in the direction in which the crystal conducts best, the ε₂ of the transitions between bands first reaches 1 at 3.98 eV. It stays under 1 from the plasmon up to 3.98 eV, which is a clear window of 1.58 eV.", "At 633 nm, by axis, ε is −2.4 + 0.43i along b, 4.1 + 0.03i at 21° from a and 4.4 + 0.02i at 51° from c. Depending on the polarisation, the reflectance runs from 12 to 85%, a contrast of 73 points.", "Between 0.5 and 5 eV, a small sphere of it in water absorbs with its most prominent peak at 1.80 eV, where its cross-section for each volume is 87 μm² per μm³ and ε is −3.4 + 0.73i for the polarisation that absorbs most. The sphere's plasmon needs ε₁ near −3.5 and a small ε₂.", "From 0.3 eV, the lowest energy that is looked at, to 2.33 eV the crystal is hyperbolic: ε₁ is negative for one polarisation and positive for another, and in both larger in size than ε₂. The loss matters least at 1.16 eV, where ε is −13 + 1.5i along b and 4.0 + 0.01i at 3° from a. Its upper end is set by the negative ε₁, and just beyond it ε is −0.26 + 0.29i along b.", "Local fields would change ε most for light polarised perpendicular to its layers. Its free electrons move almost only along one direction. Such a metal often opens a gap by a Peierls distortion, which needs a larger cell or less symmetry than the relaxation allows.", "The remaining notes are on the crystal's structure and ground state.", "The crystal's relaxation moved far from the starting structure.", "In our runs, under 1% of the halogen-rich crystals that began from a measured structure were metals without moments. So the real crystal may distort, split its valences or take moments, and have a gap, though HSE06 seldom opened one in such a metal's own structure."]}, "run_times": {"this_property": ["r²SCAN+rVV10 single point with independent-particle optics (9 atoms, 240 k-points, 117 bands, k·p interpolation between the k-points): 19 s on 16 vCPUs (AMD EPYC)."]}}